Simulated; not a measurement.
{"film": "Cu", "face": "Cu(111)", "precursor": "Cu(hfac)2", "co_reactants": ["O3", "H2"], "abbreviations": {"Hhfac": "hexafluoroacetylacetone (enol), C5H2O2F6", "hfac": "hexafluoroacetylacetonate, C5HO2F6"}, "about": "A calculated cycle of thermal atomic layer deposition (ALD), in growth on one face of the film itself, so it says nothing of nucleation on another material. Its values are calculated, and use a measurement only where they say so. The precursor and the process may never have been tried, and volatility wasn't calculated. * marks an adsorbed species, (g) a gas and (s) a solid. Formulas show which atoms are joined, and no multiple bonds.", "caveat": "In rev-vdW-DF2's tests of this slab with Cl, CO and an adatom, a finer k-mesh than the energies' moved an energy of adsorption by up to 0.02 eV (1.4%), a wider cell (where the site was the same) by 0.03 eV (2.2%), and more held layers by 0.04 eV (3.0%), where the percentages are of those energies' mean size.", "series": ["Thermal ALD on Cu(111) with O3 and then H2, in which the metal's precursor changes", "Thermal ALD on Cu(111) from Cu(hfac)2, in which the co-reactant changes", "Thermal ALD from Cu(hfac)2 and O3 and then H2, in which the film or its face changes"], "conditions": "Cu(hfac)2 at 10 Pa for 2 s, then O3 at 100 Pa for 10 s, then H2 at 100 Pa for 10 s, each followed by 5 s in vacuum.", "method": {"slab": "The slab was cut from the crystal at rev-vdW-DF2's lattice (a = 3.608 Å), and is 6.2 Å thick, with its lowest 50% of atoms held.", "dft": "Plane-wave PAW DFT in our DFT code. Each adsorbed fragment and each step was calculated alone on a slab about 11 to 14 Å wide. Learned potentials proposed poses and paths, and rev-vdW-DF2 gave the structures and the adsorbates' harmonic vibrations. r²SCAN+rVV10, optB88-vdW and RPBE are single points on those. optB88-vdW is close kin to rev-vdW-DF2, so their agreement shows little. RPBE has no dispersion, and can leave a molecule unbound on those structures, which acts as a false barrier to its landing, so its kinetics means little for bulky precursors.", "network": "The steps were listed by rule: the loss of each ligand, the scissions of small fragments, chosen transfers of H and of ligands, and the ways to volatile products. A step outside that list may be faster. A metal complex or silane that any of our cycles doses is taken only in the pose in which it lands, even where a step makes it on the face. Some have a form that is lower by 0.2 to about 2 eV, so such a step can be far too slow. A larger ligand breaks down only by the one or two routes that a rough search with the learned potential PET-MAD found easiest, and takes H in one order. That choice matters: for one Ru precursor, adding other cycles' carbon fragments cut the growth 7 to 600 times, and the precursor's own deposition thousands of times.", "rates": "Harmonic transition-state theory, on the adsorbates' own modes less a saddle's lowest, with those under 50 cm⁻¹ raised to that, and ideal gases with their full entropy. There's no tunnelling, and equivalent paths count once. Diffusion and a molecule's landing in its adsorbed state are assumed to have no barrier. An atom joins or leaves a solid, with no barrier, as a bare adatom. On a flat face a lone one usually lies well above the solid, so the last ligand may leave more easily at a real step or island. A metal atom can also do so with one of the face's O, as at a kink, and in a further run with one halogen. Either can give etching, which may or may not be real. Where DFT's layers of a compound film's own elements, or of Al or Zn, gather into islands, atoms also pass straight between those and the solids, which can speed etching as well as growth, though a step's values are a lone adatom's. Other atoms first have to leave theirs.", "simulation": "Our own mean-field rate equations, with 15 sites a nm² and nothing fitted to measurements, ran from the clean face for up to 100 cycles. Residues can go on building up for thousands, so even a growth that isn't marked as still changing may later fall, or stop. By-products never return, one with a metal, Si or B but no C or H leaves no faster than its vapour pressure in that functional allows (where it isn't also a reactant, and the calculated solids and 100 Pa of O2 can make it up; RPBE's is often many powers of ten above the others', and can give false etching), and the face keeps its structure. In a cycle, residues stay on top and block the face, and a solid that their chemical potentials favour is only noted. The precursor was also run by itself, on the steps that all its cycles on this face share, and once more with its metal's carbides, nitrides, oxides and phosphides free to grow and one atomic layer of the film within reach. Any carbon of its own can also become graphite, with no barrier, in a third such run, and in no other. In those three its own O, and its N except on a nitride, are crowded as its other fragments are. No other solid has a surface of its own, so the model can miss the growth of an oxide that ends a real window. The cycles ended sooner only where they repeated exactly, or were very slow to integrate. Any others are marked as still changing if their deposit varied by over 5% plus 0.005 atoms a nm² in the last 30, unless they swing. A swing's mean can depend on the time steps. Bare foreign adatoms that are under 1e-20 a site name no solid, unless the face also holds islands of them, or bare carbon chains.", "crowding": "A fragment's binding weakens as in DFT's layers of it, or of one with the same two or more atoms other than H, and steeply beyond the densest, which a small cell can make too sharp for a large ligand. Any other, and NH3, is raised by the layer's spreading pressure times its van der Waals footprint, and if it's volatile by at most its binding. Any attraction in DFT's layers is left out, unless single atoms gather into islands. A gas with a calculated vapour pressure counts as volatile above 1e-4 Pa, a sharp switch that can itself start or stop the growth. Only this cycle's own layers lend their curves, so another cycle on this face may crowd the same fragment differently. A molecule that may lie on top of the layer takes almost no room, so one that evaporates slowly can pile up past a layer. A metal complex's saddle is raised as its reactants are, and any other by the mean of its two sides. There are no hydrogen bonds between unlike species, so NH3 and H2O are hindered too much. In 5678 of our rev-vdW-DF2 calculations of a fragment or a saddle in a layer of another, made after this rule was chosen, the mean rise was 0.52 eV, and 0.80 eV by this rule, whose mean error was 0.50 eV (77% of the rises' mean size). 40% of those layers were of O, CO, Cl or F, and 75% on pure metals. A full layer can jam, since a step's products need their whole size in it, which can give a false lack of growth. Growth can be very sensitive to those sizes: making one residue 7% smaller cut one cycle's a hundredfold, and giving fragments that differ only in H their own sizes, in place of one, moved some onsets by over 200 K, in several functionals alike. The model also assumes that H crowds only H, that bare metal atoms crowd only each other, that a co-reactant's own O, N, halogen, Si, B, Al or Zn species crowd only each other (but for O beside a halide or oxide precursor), and that all the rest crowd each other. In DFT's layers those groups do crowd each other. The assumption stands in for a real layer's defects and for reactions on top of it, so the groups' amounts can add up to more than a real face holds. One further run has a single group. Where a layer was calculated in two cells, and its lone fragment binds more strongly in the wider one than in the narrower, that gain is left out, as is any smaller repulsion."}, "checks_against_measurements": ["This model missed our pass mark against published processes (70% of each outcome right, and temperatures within 50 K, better than guessing their median and 75% in order). So did an earlier version, whose cases guided its changes. It ran at its own doses, on flat faces, and is fitted to no case, but wasn't built blind to any. Growth counted, self-limited or not, at any temperature that the paper tried, unless one foreign solid stayed favoured. The figures are rev-vdW-DF2's. Its new cases are too few for a pass. Of 6 processes that grew the metal, it grew it in 3, but all of those are just old cases with one more dose. In 6 that grew an oxide or a nitride, it grew no metal, but nothing else either. For 7 precursors, its temperatures of decomposition were a mean 219 K from the published ones (42% of the absolute temperature; +162 K with its sign), or 120 K (23%; +40 K) if their carbon can become graphite, against 85 K for guessing their median. Many of the published ones are only upper bounds, and one is disputed. On the old cases, which are no test of the changes, it grew the metal in 19 of the 24 that did (RPBE in 4, and rev-vdW-DF2 in 2 if every adsorbate crowds every other), and wrongly in 3 of the 11 that didn't. It was off by 78 K (16%; +58 K) in 18 lowest reported temperatures of growth, against 47 K for guessing, and by 267 K (50%; +255 K) in 8 of decomposition, or 126 K (24%; +37 K) with graphite, against 86 K. Temperatures outside 50 to 650 °C count as those ends, and without graphite 9 of the 15 precursors didn't decompose below 650 °C. Most of the processes that grew the metal burn the ligands of Ru, Rh or Ir, and none confirms the model's growth from a chloride, or of a silicide or an aluminide.", "The model also missed our pass mark on published processes for Co, Cu, Ni, Pt, W and four nitrides, with no silicide or aluminide among them. They were listed beforehand, but the model was then changed after runs on closely related cycles, and a few weren't calculated. In rev-vdW-DF2 it grew the metal in 13 of 15 that did (7 if every adsorbate crowds every other, and 4 in RPBE), though two of those were only a Cu precursor's own decomposition. The count stayed at 13 until more of nitrogen's steps were added, which made it 14, but that came after these results had been seen, so the gain is no test. It grew the metal in just 2 of 12 more that had been set aside as poorer tests. It grew a conducting nitride in 2 of 10 that did, and only from 450 °C. Of 28 that gave an oxide, another nitride or nothing, it wrongly grew the conductor in 11 (4 with that crowding), and nothing in 14. With O₂ or O₃ as the only co-reactant, all 12 processes of Co, Cu, Ni and W really gave oxides, but it gave the metal in 7. It was off by a mean 122 K (23% of the absolute temperature; +89 K with its sign) in 11 lowest reported temperatures of growth, most of all on the nitrides, against 79 K for guessing their median. In 11 temperatures of decomposition, many only bounds and none on Cu or Ni, it was off by 264 K (51%; +264 K), or 135 K (26%; +84 K) with graphite, against 66 K. Those figures count as 650 °C the 2 that didn't grow below that, and the 7 that didn't decompose (1 with graphite).", "Against the tabulated enthalpies of 26 whole reactions of 12 precursors (halides, carbonyls and RuO₄), for each molecule of precursor, the mean absolute error was 1.57 eV (47% of the mean size) in rev-vdW-DF2, 1.59 (47%) in r²SCAN+rVV10, 1.94 (57%) in optB88-vdW and 1.76 (52%) in RPBE. Every one was too far uphill in every method, so the methods' spread doesn't show this error. VASP repeated three of them in all but RPBE, and was a further 0.05 to 0.36 eV uphill (2% to 13% of the error). In rev-vdW-DF2, 93 differences between them of over 0.3 eV (5.1 on average) were 15% off, and 95% had the right sign. So rev-vdW-DF2 missed our pass mark (0.5 eV and 15%). For 3 that burn two precursors' ligands, the mean absolute error was 5.53 eV (8.9% of the mean size) in rev-vdW-DF2, 4.46 (7.1%) in r²SCAN+rVV10, 5.67 (9.1%) in optB88-vdW and 4.88 (7.8%) in RPBE. So rev-vdW-DF2 missed our pass mark (the same).", "Against 15 barriers of small molecules on Ru, Rh, Ir and NiAl, derived from measurements (three are those of functionals that match molecular beams, one of them RPBE), the mean absolute error was 0.41 eV (46% of the mean size) in rev-vdW-DF2, 0.50 (55%) in r²SCAN+rVV10, 0.35 (39%) in optB88-vdW and 0.16 (18%) in RPBE. On average rev-vdW-DF2 put the 7 from the gas 0.56 eV (77%) too low, the 5 splittings on the surface 0.29 eV (31%) too low and the 3 recombinations 0.28 eV (22%) too high. In rev-vdW-DF2, 29 differences between them of over 0.2 eV (0.87 on average) were 58% off, and 86% had the right sign. So rev-vdW-DF2 missed our pass mark (0.2 eV and 25%, with differences under 50% off and 85% right in sign). RPBE met it. Trends between faces are barely tested. No measured case had a halogen, a precursor or a large ligand, or was on Mo or a silicide.", "Against 9 binding energies of H, O and small molecules on Ru, Rh and Ir, derived from measurements, the mean absolute error was 0.33 eV (29% of the mean size) in rev-vdW-DF2, 0.49 (43%) in r²SCAN+rVV10, 0.33 (29%) in optB88-vdW and 0.29 (25%) in RPBE. In rev-vdW-DF2, all of them were too strong. RPBE's error is mostly that of NH₃ and two alkanes, which it binds too weakly or not at all. In rev-vdW-DF2, 7 differences between them of over 0.2 eV (0.61 on average) were 25% off, and 100% had the right sign. So rev-vdW-DF2 missed our pass mark (0.2 eV and 25%, with differences under 50% off and 85% right in sign). Trends between faces are barely tested. No measured case had a halogen, a precursor or a large ligand, or was on Mo or a compound."], "this_network": {"fragments": 112, "steps": {"with a saddle": 176, "with an estimated top": 2, "dropped, since a fragment of theirs falls apart by itself": 1}, "layers": 12}, "how_steps_are_given": "All are for the bare face, and count from reactants that lie apart, so crowding changes them. A rate is the constant times each reactant's coverage, and a landing's is for one site at its dose's pressure. The bonds and the prefactor are rev-vdW-DF2's, and the prefactor goes with the electronic barrier at 300 °C. The lists of fastest steps rank only scissions, chosen transfers and desorption, and not additions or most other reverse steps, which may be faster.", "cycle": {"simulation": "rev-vdW-DF2's at 400 °C", "outcome": "self-limited growth", "its last cycle's balance for each Cu atom, to two figures, without traces but with side reactions, which an endless supply of gas can make huge": "Cu(hfac)2(g) + 5.8e+06 O3(g) + 5.1 H2(g) → Cu(s) + 0.6 Hhfac(g) + 0.28 CH2CO(g) + 5.3 CO2(g) + 0.084 C2H2(g) + 0.74 CO(g) + 8.6e+06 O2(g) + 0.064 CH3(g) + 0.095 CH4(g) + 0.62 H2O(g) + 8.4 HF(g)", "route": "One closed route along that cycle's net flows, for one unit of Cu. Others run beside it, so its net reaction needn't be the balance.", "net": {"reaction": "Cu(hfac)2(g) + 16 O3(g) + 5 H2(g) → Cu(s) + 10 CO2(g) + 16 O2(g) + 12 HF(g)", "electronic energy, and free energy at 200, 300 and 400 °C with each gas at 1 bar, in eV": {"rev-vdW-DF2": [-60.52, -71.47, -73.88, -76.26], "r²SCAN+rVV10": [-67.29, -78.24, -80.65, -83.03], "optB88-vdW": [-61.2, -72.15, -74.56, -76.94], "RPBE": [-64.91, -75.86, -78.28, -80.65]}, "agreement": "The functionals agree on the sign at 300 °C, where they differ by up to 6.77 eV, or 9% of its mean size.", "by_other_methods": {"about": "Enthalpy at 298 K, partly from measurement. The gases and the solid's free atoms are in each method, in Gaussians, with rev-vdW-DF2's vibrations. The atoms condense by their elements' measured enthalpies of sublimation (CRC Handbook, 2000), and a compound forms from its elements in rev-vdW-DF2. It has no spin–orbit coupling, whose lowering of a heavy atom would put deposition further downhill. No rate or simulation uses it. Against the tabulated enthalpies of 12 reductions of gaseous halides and oxides by H₂, the mean absolute error was 0.46 eV (20% of the mean size) in ωB97M-V, 0.55 (23%) in ωB97M(2) and 0.35 (15%) in CCSD(T). So ωB97M-V missed our pass mark (0.5 eV and 15%). On the 26 reactions by which the slabs' methods were checked, the mean absolute error was 0.72 eV (21% of the mean size) in ωB97M-V, 0.85 (25%) in ωB97M(2) and 0.32 (9.4%) in CCSD(T). On the 3 that burn ligands, the mean absolute error was 1.68 eV (2.7% of the mean size) in ωB97M-V, 1.68 (2.7%) in ωB97M(2) and 0.32 (2.1%) in CCSD(T) (on the 1 that gave a value). No scored case had Rh or Ir.", "enthalpy_at_25_°C_eV": {"ωB97M-V": -70.87, "ωB97M(2)": -71.2}}}, "doses": [{"dose": "Cu(hfac)2", "sum": "Cu(hfac)2(g) → Cu(s) + 2 CF3C(O)CC(CF3)O* + H2(g)", "steps": [{"step": "Cu(hfac)2(g) → Cu(hfac)2*", "rev-vdW-DF2": [-1.65, 0.0, 3.6, 3.5, 3.5], "r²SCAN+rVV10": [-2.08, 0.0, 3.6, 3.5, 3.5], "optB88-vdW": [-2.04, 0.0, 3.6, 3.5, 3.5], "RPBE": [0.42, 0.42, -5.9, -4.9, -4.2]}, {"step": "Cu(hfac)2* → Cu(hfac)* + hfac*", "rev-vdW-DF2": [0.04, 0.1, 11.5, 11.7, 11.9], "r²SCAN+rVV10": [-0.01, 0.11, 11.4, 11.6, 11.8], "optB88-vdW": [0.16, 0.16, 11.6, 11.8, 11.9], "RPBE": [-0.17, 0.04, 12.1, 12.2, 12.3], "bonds_at_the_saddle": "Cu–O 2.46 Å", "log10_prefactor": 12.6}, {"step": "Cu(hfac)* → Cu* + hfac*", "rev-vdW-DF2": [0.62, 0.69, 5.7, 7.0, 7.9], "r²SCAN+rVV10": [0.56, 0.67, 5.9, 7.1, 8.0], "optB88-vdW": [0.59, 0.63, 6.4, 7.5, 8.3], "RPBE": [1.07, 1.07, 1.6, 3.6, 5.0], "bonds_at_the_saddle": "Cu–O 3.89 Å", "log10_prefactor": 13.0}, {"step": "hfac* → CF3C(O)CC(CF3)O* + H*", "times": "2", "rev-vdW-DF2": [0.37, 1.15, 1.7, 3.6, 4.9], "r²SCAN+rVV10": [0.22, 1.15, 1.8, 3.6, 4.9], "optB88-vdW": [0.46, 1.26, 0.6, 2.6, 4.1], "RPBE": [0.62, 1.3, 0.2, 2.3, 3.8], "bonds_at_the_saddle": "C–H 1.70 Å", "log10_prefactor": 13.7}, {"step": "2 H* → H2*", "rev-vdW-DF2": [0.37, 0.91, 4.5, 6.2, 7.4], "r²SCAN+rVV10": [0.67, 1.01, 3.6, 5.4, 6.7], "optB88-vdW": [0.27, 0.94, 4.3, 6.0, 7.2], "RPBE": [0.19, 0.94, 4.3, 6.0, 7.2], "bonds_at_the_saddle": "H–H 1.00 Å", "log10_prefactor": 14.2}, {"step": "H2* → H2(g)", "rev-vdW-DF2": [0.04, 0.04, 11.2, 11.1, 11.0], "r²SCAN+rVV10": [0.05, 0.05, 11.1, 11.1, 11.0], "optB88-vdW": [0.05, 0.05, 11.1, 11.0, 11.0], "RPBE": [-0.02, 0.0, 11.9, 11.6, 11.5], "log10_prefactor": 11.4}, {"step": "Cu* → Cu(s)", "reaction_energy_eV": {"rev-vdW-DF2": -0.81, "r²SCAN+rVV10": -0.97, "optB88-vdW": -0.76, "RPBE": -0.7}}]}, {"dose": "O3", "sum": "2 CF3C(O)CC(CF3)O* + 16 O3(g) → 10 CO2(g) + 16 O2(g) + 12 F*", "steps": [{"step": "CF3C(O)CC(CF3)O* → CF2C(O)CC(CF3)O* + F*", "times": "2", "rev-vdW-DF2": [0.59, 0.94, 3.6, 5.3, 6.5], "r²SCAN+rVV10": [0.36, 0.93, 3.6, 5.3, 6.5], "optB88-vdW": [0.58, 0.91, 3.9, 5.5, 6.7], "RPBE": [0.94, 1.16, 1.2, 3.3, 4.8], "bonds_at_the_saddle": "C–F 1.98 Å", "log10_prefactor": 13.5}, {"step": "O3(g) → O3*", "times": "16", "rev-vdW-DF2": [-2.43, 0.0, 5.1, 5.0, 5.0], "r²SCAN+rVV10": [-3.0, 0.0, 5.1, 5.0, 5.0], "optB88-vdW": [-2.55, 0.0, 5.1, 5.0, 5.0], "RPBE": [-1.52, 0.0, 5.1, 5.0, 5.0]}, {"step": "O3* → O2* + O*, with no saddle by assumption", "times": "16", "note": "Many starts of O3* fell apart as they relaxed on the learned potential PET-MAD, so the simulation lets it split and rejoin with no saddle, beside any path that has one. DFT didn't test that.", "reaction_energy_eV": {"rev-vdW-DF2": -1.63, "r²SCAN+rVV10": -1.96, "optB88-vdW": -1.66, "RPBE": -1.41}}, {"step": "CF2C(O)CC(CF3)O* + O* → CF3C(O)CC(O)CF2O*", "times": "2", "rev-vdW-DF2": [-1.18, 0.25, 9.9, 10.4, 10.7], "r²SCAN+rVV10": [-1.17, 0.42, 8.1, 8.9, 9.4], "optB88-vdW": [-1.2, 0.21, 10.3, 10.7, 11.0], "RPBE": [-1.24, 0.18, 10.6, 11.0, 11.3], "bonds_at_the_saddle": "C–O 2.35 Å", "log10_prefactor": 12.6}, {"step": "CF3C(O)CC(O)CF2O* → CF3C(O)CC(O)CFO* + F*", "times": "2", "rev-vdW-DF2": [-0.41, 0.25, 10.3, 10.7, 11.0], "r²SCAN+rVV10": [-0.44, 0.23, 10.5, 10.9, 11.2], "optB88-vdW": [-0.45, 0.24, 10.4, 10.8, 11.1], "RPBE": [-0.57, 0.4, 8.7, 9.4, 9.9], "bonds_at_the_saddle": "C–F 1.66 Å", "log10_prefactor": 12.9}, {"step": "CF3C(O)CC(O)CFO* + O* → CF3C(O)CC(O)CF(O)O*", "times": "2", "rev-vdW-DF2": [0.27, 0.63, 5.7, 6.8, 7.6], "r²SCAN+rVV10": [0.13, 0.69, 5.0, 6.3, 7.1], "optB88-vdW": [0.31, 0.63, 5.7, 6.8, 7.6], "RPBE": [0.66, 0.75, 4.4, 5.7, 6.7], "bonds_at_the_saddle": "C–O 1.79 Å", "log10_prefactor": 12.3}, {"step": "CF3C(O)CC(O)CF(O)O* → CF3C(O)CCO* + OCFO*", "times": "2", "rev-vdW-DF2": [-1.28, 0.5, 8.4, 9.3, 9.9], "r²SCAN+rVV10": [-1.02, 0.68, 6.4, 7.7, 8.5], "optB88-vdW": [-1.33, 0.48, 8.6, 9.5, 10.1], "RPBE": [-2.13, 0.33, 10.2, 10.8, 11.2], "bonds_at_the_saddle": "C–C 1.93 Å", "log10_prefactor": 13.6}, {"step": "CF3C(O)CCO* + O* → CF3C(O)CC(O)O*", "times": "2", "rev-vdW-DF2": [-0.22, 0.32, 8.9, 9.4, 9.8], "r²SCAN+rVV10": [-0.28, 0.38, 8.2, 8.9, 9.4], "optB88-vdW": [-0.17, 0.34, 8.7, 9.3, 9.7], "RPBE": [0.05, 0.45, 7.5, 8.3, 8.9], "bonds_at_the_saddle": "C–O 2.00 Å", "log10_prefactor": 12.3}, {"step": "CF3C(O)CC(O)O* → CF2C(O)CC(O)O* + F*", "times": "2", "rev-vdW-DF2": [0.66, 4.4, 6.0, 7.0], "r²SCAN+rVV10": [0.55, 0.81, 4.7, 6.2, 7.2], "optB88-vdW": [0.64, 0.81, 4.8, 6.3, 7.3], "RPBE": [0.8, 1.04, 2.3, 4.2, 5.5], "bonds_at_the_saddle": "C–F 2.01 Å", "log10_prefactor": 13.4}, {"step": "CF2C(O)CC(O)O* + O* → OC(O)CC(O)CF2O*", "times": "2", "rev-vdW-DF2": [-1.15, 0.19, 10.3, 10.7, 10.9], "r²SCAN+rVV10": [-1.24, 0.23, 9.9, 10.3, 10.6], "optB88-vdW": [-1.13, 0.16, 10.6, 10.9, 11.1], "RPBE": [-0.99, 0.3, 9.1, 9.7, 10.1], "bonds_at_the_saddle": "C–O 2.36 Å", "log10_prefactor": 12.3}, {"step": "OC(O)CC(O)CF2O* → OC(O)CC(O)CFO* + F*", "times": "2", "rev-vdW-DF2": [-0.55, 0.12, 11.5, 11.7, 11.8], "r²SCAN+rVV10": [-0.43, 0.14, 11.2, 11.5, 11.7], "optB88-vdW": [-0.63, 0.09, 11.7, 11.9, 12.0], "RPBE": [-1.02, 0.16, 11.0, 11.3, 11.5], "bonds_at_the_saddle": "C–F 1.60 Å", "log10_prefactor": 12.7}, {"step": "OC(O)CC(O)CFO* → OC(O)CC(O)CO* + F*", "times": "2", "rev-vdW-DF2": [0.56, 1.4, 3.5, 5.1], "r²SCAN+rVV10": [0.39, 1.26, 1.0, 3.2, 4.8], "optB88-vdW": [0.53, 1.19, 1.7, 3.8, 5.3], "RPBE": [0.75, 1.4, -0.5, 2.0, 3.8], "bonds_at_the_saddle": "C–F 1.68 Å", "log10_prefactor": 14.3}, {"step": "OC(O)CC(O)CO* + O* → OC(O)C(O)CC(O)O*", "times": "2", "rev-vdW-DF2": [-0.91, 0.42, 7.7, 8.5, 9.1], "r²SCAN+rVV10": [-1.04, 0.36, 8.3, 9.0, 9.5], "optB88-vdW": [-0.87, 0.4, 8.0, 8.7, 9.2], "RPBE": [-0.66, 0.72, 4.5, 5.9, 6.8], "bonds_at_the_saddle": "C–O 2.28 Å", "log10_prefactor": 12.2}, {"step": "OC(O)C(O)CC(O)O* → CC(O)C(O)O* + CO2*", "times": "2", "rev-vdW-DF2": [0.2, 0.71, 6.2, 7.5, 8.5], "r²SCAN+rVV10": [0.5, 0.86, 4.6, 6.2, 7.3], "optB88-vdW": [0.16, 0.69, 6.4, 7.7, 8.6], "RPBE": [-0.57, 0.5, 8.5, 9.4, 10.0], "bonds_at_the_saddle": "C–C 2.07 Å", "log10_prefactor": 13.8}, {"step": "CC(O)C(O)O* → CCO* + CO2*", "times": "2", "rev-vdW-DF2": [-1.55, 0.09, 12.7, 12.8, 13.0], "r²SCAN+rVV10": [-1.41, 0.11, 12.4, 12.6, 12.8], "optB88-vdW": [-1.6, 0.09, 12.7, 12.8, 12.9], "RPBE": [-2.22, 0.06, 13.0, 13.1, 13.1], "bonds_at_the_saddle": "C–C 1.80 Å", "log10_prefactor": 13.6}, {"step": "OCFO* → CO2* + F*", "times": "2", "rev-vdW-DF2": [-0.13, 0.54, 8.1, 9.1, 9.8], "r²SCAN+rVV10": [-0.1, 0.59, 7.6, 8.7, 9.5], "optB88-vdW": [-0.19, 0.51, 8.5, 9.4, 10.1], "RPBE": [-0.41, 0.51, 8.5, 9.4, 10.0], "bonds_at_the_saddle": "C–F 1.62 Å", "log10_prefactor": 13.9}, {"step": "CCO* + O* → CC(O)O*", "times": "2", "rev-vdW-DF2": [0.86, 1.18, 0.2, 2.4, 3.9], "r²SCAN+rVV10": [1.08, 1.3, -1.1, 1.3, 3.0], "optB88-vdW": [0.9, 1.21, -0.1, 2.1, 3.6], "RPBE": [0.78, 1.28, -0.9, 1.5, 3.1], "bonds_at_the_saddle": "C–O 1.79 Å", "log10_prefactor": 12.8}, {"step": "CC(O)O* → CO2* + C*", "times": "2", "rev-vdW-DF2": [0.43, 0.76, 5.6, 7.0, 8.0], "r²SCAN+rVV10": [0.47, 0.78, 5.4, 6.9, 7.9], "optB88-vdW": [0.41, 0.75, 5.7, 7.1, 8.1], "RPBE": [0.1, 0.69, 6.3, 7.6, 8.5], "bonds_at_the_saddle": "C–C 2.13 Å", "log10_prefactor": 13.7}, {"step": "O2* → O2(g)", "times": "16", "rev-vdW-DF2": [0.99, 0.99, 6.3, 8.0, 9.2], "r²SCAN+rVV10": [1.16, 1.16, 4.5, 6.6, 8.0], "optB88-vdW": [1.06, 1.06, 5.6, 7.4, 8.7], "RPBE": [0.18, 0.18, 13.0, 13.1, 13.1], "log10_prefactor": 16.8}, {"step": "C* + O* → CO*", "times": "2", "rev-vdW-DF2": [-2.74, 0.99, 3.0, 4.8, 6.1], "r²SCAN+rVV10": [-2.49, 1.15, 1.2, 3.3, 4.8], "optB88-vdW": [-2.74, 0.99, 3.0, 4.8, 6.1], "RPBE": [-3.07, 0.97, 3.2, 5.0, 6.2], "bonds_at_the_saddle": "C–O 2.02 Å", "log10_prefactor": 13.5}, {"step": "CO* + O* → CO2*", "times": "2", "rev-vdW-DF2": [-0.66, 0.68, 6.0, 7.2, 8.1], "r²SCAN+rVV10": [-0.32, 0.81, 4.6, 6.1, 7.1], "optB88-vdW": [-0.69, 0.65, 6.3, 7.5, 8.3], "RPBE": [-1.24, 0.62, 6.6, 7.7, 8.6], "bonds_at_the_saddle": "C–O 1.73 Å", "log10_prefactor": 13.2}, {"step": "CO2* → CO2(g)", "times": "10", "rev-vdW-DF2": [0.14, 0.14, 12.6, 12.7, 12.8], "r²SCAN+rVV10": [0.21, 0.21, 11.9, 12.1, 12.2], "optB88-vdW": [0.19, 0.19, 12.1, 12.3, 12.4], "RPBE": [-0.08, 0.0, 13.0, 13.1, 13.1], "log10_prefactor": 14.0}]}, {"dose": "H2", "sum": "6 H2(g) + 12 F* → 12 HF(g)", "steps": [{"step": "H2(g) → H2*", "times": "6", "rev-vdW-DF2": [-0.04, 0.0, 5.8, 5.7, 5.7], "r²SCAN+rVV10": [-0.05, 0.0, 5.8, 5.7, 5.7], "optB88-vdW": [-0.05, 0.0, 5.8, 5.7, 5.7], "RPBE": [0.02, 0.02, 5.8, 5.7, 5.7]}, {"step": "H2* → 2 H*", "times": "6", "rev-vdW-DF2": [-0.37, 0.55, 4.8, 5.6, 6.2], "r²SCAN+rVV10": [-0.67, 0.33, 7.1, 7.5, 7.7], "optB88-vdW": [-0.27, 0.67, 3.5, 4.6, 5.3], "RPBE": [-0.19, 0.75, 2.7, 3.9, 4.7], "bonds_at_the_saddle": "H–H 1.00 Å", "log10_prefactor": 10.4}, {"step": "F* + H* → HF*", "times": "12", "rev-vdW-DF2": [0.23, 1.08, 2.9, 4.8, 6.2], "r²SCAN+rVV10": [0.61, 1.38, -0.3, 2.2, 4.0], "optB88-vdW": [0.25, 1.1, 2.7, 4.7, 6.1], "RPBE": [-0.12, 0.96, 4.2, 5.9, 7.2], "bonds_at_the_saddle": "F–H 1.49 Å", "log10_prefactor": 14.4}, {"step": "HF* → HF(g)", "times": "12", "rev-vdW-DF2": [0.15, 0.15, 11.9, 12.1, 12.2], "r²SCAN+rVV10": [0.2, 0.2, 11.4, 11.6, 11.8], "optB88-vdW": [0.17, 0.17, 11.7, 11.9, 12.0], "RPBE": [0.02, 0.02, 13.0, 13.1, 13.1], "log10_prefactor": 13.4}]}]}, "competing_reactions": {"fastest_steps_of_each_reactant_and_ligand": {"Cu(hfac)2*": [{"step": "Cu(hfac)2* → Cu(hfac)* + hfac*", "values": "as above"}, {"step": "Cu(hfac)2* + O* → Cu(CF3C(O)CC(CF3)O)(hfac)* + OH*", "rev-vdW-DF2": [-0.21, 0.78, 6.2, 7.3, 8.2], "r²SCAN+rVV10": [-0.43, 0.73, 6.7, 7.8, 8.6], "optB88-vdW": [-0.12, 0.82, 5.8, 7.0, 7.9], "RPBE": [0.36, 1.37, -0.1, 2.2, 3.8], "bonds_at_the_saddle": "C–H 1.42 Å, H–O 1.24 Å", "log10_prefactor": 14.2}, {"step": "Cu(hfac)2* + H* → Cu(hfac)* + Hhfac*", "rev-vdW-DF2": [0.15, 5.1, 6.6, 7.7], "r²SCAN+rVV10": [0.53, 1.07, 2.7, 4.6, 6.0], "optB88-vdW": [0.25, 0.87, 4.8, 6.3, 7.4], "RPBE": [-0.54, 0.67, 6.9, 8.1, 8.9], "bonds_at_the_saddle": "Cu–O 2.40 Å, O–H 1.35 Å", "log10_prefactor": 14.0}, {"step": "Cu(hfac)2* → Cu(hfac)2(g)", "rev-vdW-DF2": [1.65, 1.65, 0.3, 3.3, 5.3], "r²SCAN+rVV10": [2.08, 2.08, -4.2, -0.5, 2.1], "optB88-vdW": [2.04, 2.04, -3.8, -0.1, 2.4], "RPBE": [-0.42, 0.0, 13.0, 13.1, 13.1], "log10_prefactor": 17.8}], "O3*": [{"step": "O3* → O2* + O*", "rev-vdW-DF2": [-1.63, 0.03, 12.7, 12.8, 12.8], "r²SCAN+rVV10": [-1.96, 0.07, 12.4, 12.5, 12.6], "optB88-vdW": [-1.66, 0.03, 12.8, 12.8, 12.8], "RPBE": [-1.41, 0.04, 12.6, 12.7, 12.7], "bonds_at_the_saddle": "O–O 1.64 Å", "log10_prefactor": 13.1}, {"step": "O3* → O3(g)", "rev-vdW-DF2": [2.43, 2.43, -8.5, -4.1, -1.1], "r²SCAN+rVV10": [3.0, 3.0, -14.6, -9.1, -5.3], "optB88-vdW": [2.55, 2.55, -9.8, -5.2, -2.0], "RPBE": [1.52, 1.52, 1.2, 3.9, 5.7], "log10_prefactor": 17.2}], "H2*": [{"step": "H2* → H2(g)", "values": "as above"}, {"step": "H2* → 2 H*", "values": "as above"}], "hfac*": [{"step": "hfac* + O* → CF3C(O)CC(CF3)O* + OH*", "rev-vdW-DF2": [-0.19, 0.71, 6.3, 7.3, 8.1], "r²SCAN+rVV10": [-0.28, 0.77, 5.6, 6.7, 7.6], "optB88-vdW": [-0.12, 0.77, 5.6, 6.8, 7.6], "RPBE": [0.05, 0.87, 4.5, 5.9, 6.8], "bonds_at_the_saddle": "C–H 1.35 Å, H–O 1.30 Å", "log10_prefactor": 13.5}, {"step": "hfac* → CF2C(O)CHC(CF3)O* + F*", "rev-vdW-DF2": [0.14, 0.92, 3.3, 4.9, 6.0], "r²SCAN+rVV10": [-0.16, 0.85, 4.0, 5.5, 6.5], "optB88-vdW": [0.12, 0.87, 3.8, 5.3, 6.4], "RPBE": [0.69, 1.33, -1.2, 1.2, 2.9], "bonds_at_the_saddle": "C–F 1.93 Å", "log10_prefactor": 13.0}, {"step": "hfac* → CF3C(O)CC(CF3)O* + H*", "values": "as above"}]}, "the_precursor_alone": {"gases_given_off_less_taken_up_per_nm2": {"Cu(hfac)2(g)": -2.0, "HF(g)": 1.2, "Hhfac(g)": 1.1, "C2H2(g)": 0.13, "H2(g)": 0.056, "C2H4(g)": 0.018}, "left_on_each_nm2": {"CF3C(O)CC(CF3)O*": 2.5, "F*": 0.67, "CCO*": 0.62}, "one_of_its_routes": "Cu(hfac)2(g) → Cu(s) + Hhfac(g) + CF3C(O)CC(CF3)O*", "steps": [{"step": "Cu(hfac)2(g) → Cu(hfac)2*", "values": "as above"}, {"step": "Cu(hfac)2* → Cu(hfac)* + hfac*", "values": "as above"}, {"step": "Cu(hfac)* → Cu* + hfac*", "values": "as above"}, {"step": "hfac* → CF3C(O)CC(CF3)O* + H*", "values": "as above"}, {"step": "hfac* + H* → Hhfac*", "rev-vdW-DF2": [0.1, 0.88, 4.4, 6.0, 7.1], "r²SCAN+rVV10": [0.54, 1.17, 1.4, 3.5, 5.0], "optB88-vdW": [0.1, 0.91, 4.1, 5.8, 6.9], "RPBE": [-0.38, 0.68, 6.5, 7.8, 8.6], "bonds_at_the_saddle": "O–H 1.37 Å", "log10_prefactor": 13.7}, {"step": "Hhfac* → Hhfac(g)", "rev-vdW-DF2": [0.47, 0.47, 12.9, 13.1, 13.1], "r²SCAN+rVV10": [0.67, 0.67, 10.7, 11.8, 12.5], "optB88-vdW": [0.66, 0.66, 10.8, 11.9, 12.6], "RPBE": [-0.35, 0.0, 13.0, 13.1, 13.1], "log10_prefactor": 17.2}, {"step": "Cu* → Cu(s)", "values": "as above"}]}, "by_thermodynamics": {"about": "Each reactant's most favourable overall reaction by itself or with the film, whatever its rate, among the calculated solids and this network's gases, by rev-vdW-DF2's free energy at 300 °C.", "Cu(hfac)2": {"reaction": "Cu(hfac)2(g) → Cu(s) + 11/2 C(s) + 5/2 CF4(g) + 2 CO2(g) + 2 HF(g)", "electronic energy, and free energy at 200, 300 and 400 °C with each gas at 1 bar, in eV": {"rev-vdW-DF2": [-4.89, -8.8, -9.55, -10.29], "r²SCAN+rVV10": [-4.57, -8.49, -9.24, -9.98], "optB88-vdW": [-4.75, -8.67, -9.42, -10.16], "RPBE": [-5.14, -9.05, -9.8, -10.54]}, "agreement": "The functionals agree on the sign at 300 °C, where they differ by up to 0.56 eV, or 6% of its mean size."}, "O3": {"reaction": "6 Cu(s) + O3(g) → 3 Cu2O(s)", "electronic energy, and free energy at 200, 300 and 400 °C with each gas at 1 bar, in eV": {"rev-vdW-DF2": [-5.54, -4.78, -4.64, -4.49], "r²SCAN+rVV10": [-6.23, -5.47, -5.32, -5.18], "optB88-vdW": [-6.18, -5.42, -5.28, -5.13], "RPBE": [-4.46, -3.7, -3.56, -3.41]}, "agreement": "The functionals agree on the sign at 300 °C, where they differ by up to 1.76 eV, or 37% of its mean size."}, "H2": "none"}, "decomposition_in_the_gas": {"method": "Single points in Gaussian bases in our DFT code, on PBE0-D3(BJ) structures, for the single steps that a search with the learned potential OrbMol-v2 found likeliest. Saddles have transition-state theory's rates, and bonds that break without one a ceiling, from rejoining at every collision. The rates are for 10 Pa of the vapour in 100 Pa of N2, and are forward ones alone, so less is lost where the products rejoin. Surfaces, chains and routes of several steps aren't counted, and can be far faster. Against 5 measured rates of silanes' and aluminium alkyls' eliminations at high pressure, the rates were off by a mean factor of 18.1 in ωB97M-V, 19.8 in PBE0-D3(BJ) and 86.0 in r²SCAN-D4. As free-energy barriers, in ωB97M-V, 8 differences between them of over 0.2 eV (0.68 on average) were 29% off, and 100% had the right sign. So ωB97M-V missed our pass mark (tenfold, with differences under 50% off and 85% right in sign). No transition metal's rate was checked, nor the slowing at low pressure. These rates aren't in the simulation.", "Cu(hfac)2": {"fastest_at_400_°C": "Cu(hfac)2 → Cu(hfac) + hfac", "log10 of a ceiling on the calculated channels' forward rate per second at 200, 300 and 400 °C": {"ωB97M-V": [-12.0, -6.1, -2.0], "PBE0-D3(BJ)": [-12.3, -6.5, -2.4], "r²SCAN-D4": [-9.9, -5.6, -2.3], "ωB97M(2)": [-8.6, -3.4, 0.3]}}, "O3": {"fastest_at_400_°C": "O3 → O2 + O", "log10 of a ceiling on the calculated channels' forward rate per second at 200, 300 and 400 °C": {"ωB97M-V": [0.5, 1.8, 2.7], "PBE0-D3(BJ)": [0.5, 1.8, 2.7], "r²SCAN-D4": [-1.4, 0.2, 1.4], "ωB97M(2)": [0.3, 1.6, 2.5], "CCSD(T)": [-1.6, 0.1, 1.3]}}, "H2": {"fastest_at_400_°C": "H2 → 2 H", "log10 of a ceiling on the calculated channels' forward rate per second at 200, 300 and 400 °C": {"ωB97M-V": [-39.8, -31.6, -25.8], "PBE0-D3(BJ)": [-38.0, -30.1, -24.5], "r²SCAN-D4": [-39.4, -31.3, -25.6], "ωB97M(2)": [-39.8, -31.6, -25.8], "CCSD(T)": [-40.2, -31.9, -26.1]}}}}, "simulated_growth": {"about": "Simulated every 25 °C. Growth is the metal's atoms a nm² in the last cycle, and counts from 0.15. It's unlimited, as in chemical vapour deposition, if it's over 30 or if a dose of the precursor by itself still deposits over a quarter as much after 200 to 1,900 s of it, on the shared steps, which lack any traps or routes that this cycle's add. That deposit may then still be changing, by tenfold or more. What one reactant deposits otherwise is named at about that share, and etching is a net loss of the metal. Such rates assume an endless supply of gas. Self-limited growth needn't be saturated, since the cycle may clear the residues that stop a reactant by itself. A window is where growth is self-limited, the metal's share of the deposit is within 9 at.% of the film's, the precursor doesn't go on depositing with its residues, and no foreign solid is named. One is named only if it's favoured at the end of every dose (in unlimited growth, of the precursor's), among the elements and the incomplete set of compounds, nearly all binary, that were calculated. The face also has to hold over one atom a nm² of each of its foreign elements, even if only in whole ligands, so a solid may be favoured within a window too. Of several, the one that gains most for each of its atoms is named, though another may be more stable. Where the cycles swing, and no solid passes that test in all of them, one that passes it in over half of them is named. Wherever growth passed those tests as self-limited, up to five cycles were also run with the precursor's dose 100 times as long, and likewise with that of any co-reactant with Al or Zn. The precursor's part of a deposit is its metal, and that co-reactant's is all the rest. Unless that part was then under 4.5 atoms a nm², or under 7.5 times the usual growth, whole runs followed with the dose 10 and 100 times as long, and one that swings gives its mean. A rise from one length to the next is steep if each usual dose's length adds over 0.15 atoms a nm², and over a quarter of the usual growth. Growth doesn't count as self-limited where that part passes 45 atoms a nm² (80 for the precursor on a metal, with a co-reactant of Si or B, or with one of Al or Zn where the precursor alone deposits under 0.15) with or after a steep rise, even if it then levels off. Where the hundredfold dose gave under 45, but over 13.5 and over 22.5 times the usual growth, a dose 1,000 times as long was run too, which counts only if its own rise is steep. All those runs start from the clean face, which a longer dose can poison sooner, so a rise can be missed. All four functionals put every checked deposition from a halide, a carbonyl or RuO4 too far uphill, by about half of its enthalpy's mean size, so a lack of growth, or etching, may be false even where they agree.", "doubt": "As the precursor lands, a ligand already lets go of much of its hold on the metal, so its binding includes that, and its first barriers aren't those of the whole molecule. Whether a search finds such a form is partly chance, and can make similar precursors' binding differ by over 2 eV. The precursor's carbon has no sink in the model's main runs, so any that stays shuts the face, and limits the growth by assumption. A lack of deposition by the precursor alone, or a window's upper end, is therefore no sign that it's stable. In the other limit, if its carbon can also become graphite with no barrier, which may be too easy, the precursor alone still stops up to 650 °C in rev-vdW-DF2. Other residues, or fragments that don't reach bare C, can still shut the face, so that is no sign of stability either. CuO leaves as fast as its vapour pressure in the model allows at 600 to 650 °C in RPBE. That rate is an upper bound, and the pressure can be several powers of ten off, so any etching, onset or end of growth there is unsure. At 200 °C in r²SCAN+rVV10; 225 °C in optB88-vdW the cycles don't settle, but swing, and their mean is given. Such swings need the model's uniform layer, and may not be real. Near or below the simulated amounts of O*, DFT's layers rebuild the face or react, so their saturation is unsure, and a real face may go on reacting. Whether rev-vdW-DF2 has a window rests on which adsorbates are assumed to crowd each other.", "rev-vdW-DF2": {"outcomes": {"50 to 75 °C": "no growth of Cu, with solid CuO favoured", "100 °C": "no growth of Cu, with solid C favoured", "125 °C": "no growth of Cu, with solid Cu2O favoured", "150 °C": "no growth of Cu, with solid C favoured", "175 to 350 °C": "self-limited growth, with solid C favoured", "375 to 650 °C": "self-limited growth"}, "°C": [100, 150, 200, 250, 300, 350], "Cu in a cycle": [0, 0.038, 2.1, 2.2, 1.9], "Cu from the precursor alone, with no sink for its carbon": [0, 0, 0, 0, 0, 0, 0], "Cu from the precursor alone, if its residues can form solids, and its carbon graphite, with no barrier": [0, 0, 0, 0, 0, 0, 0], "C left in broken ligands by its first dose": [3.1, 10, 14, 14, 14, 14, 14], "at_150_°C_where_the_cycles_give_no_growth": {"left_on_each_nm2": {"CF3C(O)O*": 5.1, "O*": 3.5, "F*": 0.065}, "most_limiting_step": "H* + O* → OH*, in the dose and purge of H2. Its barrier on the bare face is 1.07 eV. Made ten times faster both ways, it raises the growth a few cycles later from 0.038 to 0.065, the most of 54 tried that pile up no residue. Over the last 20 of 200 more cycles the mean growth is 0.075 with that haste, and 0.038 without."}}, "r²SCAN+rVV10": {"outcomes": {"50 °C": "no growth of Cu, with solid CuO favoured", "75 to 125 °C": "no growth of Cu, with solid C favoured", "150 °C": "no growth of Cu", "175 to 200 °C": "self-limited growth", "225 to 300 °C": "self-limited growth, with solid C favoured", "325 to 650 °C": "self-limited growth"}, "°C": [100, 150, 200, 250, 300, 350], "Cu in a cycle": [0, 0.12, 1.1], "Cu from the precursor alone, with no sink for its carbon": [0, 0, 0, 0, 0, 0, 0], "Cu from the precursor alone, if its residues can form solids, and its carbon graphite, with no barrier": [0, 0, 0, 0, 0, 0, 0], "where_the_layer_swings_from_cycle_to_cycle_so_that_the_last_ones'_mean_is_given": "200 °C", "C left in broken ligands by its first dose": [3.9, 11, 14, 14, 12, 11, 10], "at_150_°C_where_the_cycles_give_no_growth": {"left_on_each_nm2": {"CF3C(O)O*": 4.6, "F*": 0.21, "OC(O)CC(O)CFO*": 0.062}, "most_limiting_step": "CF3C(O)O* → CF2C(O)O* + F*, in the dose and purge of H2. Its barrier on the bare face is 1.27 eV. Made ten times faster both ways, it raises the growth a few cycles later from 0.12 to 0.33, the most of 60 tried that pile up no residue. Over the last 20 of 200 more cycles the mean growth is 0.32 with that haste, and 0.12 without."}}, "optB88-vdW": {"outcomes": {"50 to 150 °C": "no growth of Cu, with solid CuO favoured", "175 °C": "no growth of Cu, with solid Cu2O favoured", "200 to 350 °C": "self-limited growth, with solid C favoured", "375 to 650 °C": "self-limited growth"}, "°C": [100, 150, 200, 250, 300, 350], "Cu in a cycle": [0, 0, 0.47, 2.2, 2.0, 1.8], "Cu from the precursor alone, with no sink for its carbon": [0, 0, 0, 0, 0, 0, 0], "Cu from the precursor alone, if its residues can form solids, and its carbon graphite, with no barrier": [0, 0, 0, 0, 0, 0, 0], "where_the_layer_swings_from_cycle_to_cycle_so_that_the_last_ones'_mean_is_given": "200 to 225 °C", "C left in broken ligands by its first dose": [0.4, 4.8, 12, 14, 14, 14, 13], "at_175_°C_where_the_cycles_give_no_growth": {"left_on_each_nm2": {"O*": 8.3, "CF3C(O)O*": 4.7, "F*": 0.72}, "most_limiting_step": "CF2C(O)O* → CFC(O)O* + F*, in the dose and purge of H2. Its barrier on the bare face is 0.66 eV. Made ten times faster both ways, it raises the growth a few cycles later from 0.046 to 0.074, the most of 35 tried that pile up no residue. Over the last 20 of 200 more cycles the mean growth is 0.081 with that haste, and 0.046 without."}}, "RPBE": {"outcomes": {"50 to 225 °C": "no growth of Cu, with solid CuO favoured", "250 to 275 °C": "no growth of Cu, with solid Cu2O favoured", "300 to 600 °C": "no growth of Cu", "625 to 650 °C": "etching"}, "°C": [100, 150, 200, 250, 300, 350], "Cu in a cycle": [0, 0, 0, 0, 0, 0, 0], "Cu from the precursor alone, with no sink for its carbon": [0, 0, 0, 0, 0, 0, 0], "Cu from the precursor alone, if its residues can form solids, and its carbon graphite, with no barrier": [0, 0, 0, 0, 0, 0, 0], "C left in broken ligands by its first dose": [0, 0, 0, 0, 0, 0, 0], "at_400_°C_where_the_cycles_give_no_growth": {"left_on_each_nm2": {}, "most_limiting_step": "hfac* → CF3C(O)CC(CF3)O* + H*, in the dose and purge of Cu(hfac)2. Its barrier on the bare face is 1.30 eV. Made ten times faster both ways, it raises the growth a few cycles later from 5.2e-05 to 0.0002, the most of 42 tried that pile up no residue. Over the last 20 of 200 more cycles the mean growth is 0.0002 with that haste, and 5.2e-05 without."}}, "rev-vdW-DF2, if every adsorbate crowds every other": {"50 to 325 °C": "no growth of Cu, with solid CuO favoured", "350 to 500 °C": "self-limited growth, with solid C favoured", "525 to 650 °C": "self-limited growth"}}, "one_simulated_cycle": {"about": "Only the largest amounts are given.", "doses": [{"dose": "Cu(hfac)2", "gases_given_off_less_taken_up": {"Cu(hfac)2(g)": -1.9, "Hhfac(g)": 1.1, "HF(g)": 1.0, "C2H2(g)": 0.094, "H2(g)": 0.06, "C2H4(g)": 0.014}, "left_after_its_purge": {"CF3C(O)CC(CF3)O*": 2.3, "F*": 0.79, "CCO*": 0.68, "CHC(CF3)O*": 0.17}}, {"dose": "O3", "gases_given_off_less_taken_up": {"O2(g)": 17000000, "O3(g)": -11000000, "CO2(g)": 6.3, "CO(g)": 0.86, "HF(g)": 0.16}, "left_after_its_purge": {"O*": 7.7, "F*": 7.6, "CF3C(O)CC(CF3)O*": 1.2}}, {"dose": "H2", "gases_given_off_less_taken_up": {"HF(g)": 15, "H2(g)": -10, "CO2(g)": 3.9, "H2O(g)": 1.2, "CO(g)": 0.57, "CH2CO(g)": 0.55, "CH4(g)": 0.18}, "left_after_its_purge": {"CCO*": 0.073}}]}, "simulated_window_up_to_400_°C": {"optB88-vdW": "375 to 400 °C", "RPBE": "none", "rev-vdW-DF2, if every adsorbate crowds every other": "none", "what the precursor's own deposition leaves of each window if its carbon can also become graphite with no barrier": {"optB88-vdW": "375 to 400 °C"}, "caveat": "Within rev-vdW-DF2's window, a long dose of the precursor by itself favours solid C. It might go on decomposing on that solid, which the model can't show, so a real window may end far lower.", "solids_within_a_cycle": "The model keeps such atoms on top, for another dose to remove, so a real film may be less pure, or that solid.", "self-limited growth, without the window's other conditions": {"r²SCAN+rVV10": "175 to 400 °C", "optB88-vdW": "200 to 400 °C", "RPBE": "none"}}}